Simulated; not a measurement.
{"material": "Fd-3m ZnGa₂O₄(100) on Fm-3m Au(100)", "what": "A dielectric film's permittivity, and the inverse capacitance of its ideal interface, calculated in r²SCAN+rVV10", "check_against_measurements": "The interface capacitance from this method failed its check against measurements, so it is only an ideal, abrupt interface's and shouldn't be taken for a real device's. On six measured capacitors it did worse than guessing, being about 60 m²/F too low for two of amorphous Al₂O₃, for which sapphire stood in, and from 7 too low to 9 too high for the others. The permittivities were far better than guessing, but also missed the bars that were set beforehand: the static one through a few crystals with soft modes, and the electronic one narrowly.", "cell": {"method": "Both lattices are from r²SCAN+rVV10 in VASP, and the electrode is strained to fit the film. This is the pair's smallest fit, whose faces needn't be those that would grow. The learned potential PET-MAD, with D3's dispersion, relaxed 32 placings and chose the endings and how the two lie. r²SCAN+rVV10 in our DFT code then relaxed the stack to 0.01 eV/Å, within any symmetry that it nearly had, and with the electrode's last 3 Å held where that potential left it. The DFT runs have no spin. It wasn't searched for unstable modes, and nothing tests whether the two would react.", "film": {"bulk_lattice_lengths_A": [8.322, 8.322, 8.322], "atoms": 77, "thickness_between_outer_atoms_A": 23.2, "plane_at_the_interface_before_relaxing": "1 Ga and 2 O"}, "electrode": {"bulk_lattice_lengths_A": [4.112, 4.112, 4.112], "atoms": 20, "thickness_between_outer_atoms_A": 8.1, "plane_at_the_interface_before_relaxing": "4 Au", "strain_in_the_plane": "+1.2% and +1.2%"}, "shortest_distance_across": "2.23 Å, from the electrode's Au to the film's O"}, "definitions": "The permittivity is along the film's normal. For a film of thickness t, 1/C per area is t/(ε ε₀) plus this one interface's inverse capacitance, and a capacitor's other interface adds its own. t counts from where the film would begin if all its atoms had the density of its middle, and each Å by which that plane is moved into the film adds 11.29/ε m²/F. A negative value only means that the film acts thinner than t. The added oxide thickness is the same quantity in Å of SiO₂. The electrode's imperfect screening is included. A small part of that, the Fermi level's rise within its bands, was worked out from its levels outside the program. Here t counts from 1.82 Å above the electrode's highest atom. Our DFT code's own output counts t from the input's dielectric_boundary, midway between the two sides, and lacks that small part, so it prints another value.", "with_relaxed_ions": {"method": "r²SCAN+rVV10, with holes drawn in by a charged sheet over the film. The ions relax in its field, at 0 K, with the film free along its normal and in shear but clamped in its plane. Constant forces cancel those that the first relaxation left.", "program": "our DFT code", "no_value": "The gate changed the filling of the film's own levels by more than our limit, which is 2% of the added carriers. That says nothing of a real stack's leakage, since this functional's gaps are too narrow and the levels may belong to the film's cut faces."}, "with_frozen_ions": {"method": "r²SCAN+rVV10, on 5×5 k-points with 0.15 eV of Gaussian smearing. A charged sheet over the film draws in 3×10¹² holes per cm², and the values come from a straight line through the potential's change in the film. The ions are frozen. Electrons were tried first, with frozen ions, and gave no value.", "program": "Our DFT code (PAW, 500 eV)", "known_error": "The permittivity was 5% too high on average, against 36 measured crystals. This inverse capacitance wasn't compared with measurements. A k-mesh twice as fine moved it by up to 0.3 m²/F on ten electrodes. VASP repeated it within 0.5 on five of the six stacks that had a value in both codes.", "warnings": ["Some of these results are doubtful; see the notes after them."], "errors_from_the_lines_bend_and_any_leak_alone": {"permittivity": 0.08, "inverse_capacitance_m2_per_F": 0.7}, "electronic_permittivity": 4.03, "inverse_interface_capacitance_m2_per_F": -1.4, "added_oxide_thickness_A": -0.5, "notes_on_the_results": {"warnings": ["The gate stack's results may be inaccurate because the permittivity varies by 1.9% near the middle of the film. Use a thicker film of one material."]}}, "bulk_crystal": {"method": "The dielectric response of the film's bulk crystal in r²SCAN+rVV10, along the film's normal, at 0 K and in a fixed cell", "program": "our DFT code", "known_error": "Against measurements, the electronic value was 5% too high on average (41 crystals). The static one was a median of 5% off (43), but up to 60% too high where a mode is soft, and over three times too high in rutile.", "pressure_at_this_lattice_GPa": -1.0, "static_permittivity": 10.5, "electronic_permittivity": 3.87}, "structure": {"about": "As relaxed above. The first 77 atoms are the film's.", "cell_in_the_plane_A": [[5.885, 0.0], [0.0, 5.885]], "symbols": "O O Ga Zn O O Ga Ga O O Zn O O Ga Ga O O Zn O O Ga Ga O O Zn O O Ga Ga O O Zn O O Ga Ga O O Zn O O Ga Ga O O Zn O O Ga Ga O O Zn O O Ga Ga O O Zn O O Ga Ga O O Zn O O Ga Ga O O Zn Ga O O Au Au Au Au Au Au Au Au Au Au Au Au Au Au Au Au Au Au Au Au", "positions_A": "1.38 0.92 38.88; 4.46 5.58 38.92; 2.99 0.47 38.54; 5.96 0.03 37.87; 2.97 4.16 36.76; 3.09 1.58 36.81; 1.58 2.86 36.62; 4.45 2.98 36.56; 5.93 1.65 36.55; 0.10 4.23 36.63; 3.04 5.79 35.64; 4.64 2.95 34.63; 1.42 2.91 34.65; 0.12 4.40 34.61; 5.96 1.45 34.59; 1.43 -0.02 34.51; 4.64 5.86 34.51; 3.02 2.92 33.52; 0.09 1.31 32.61; 0.10 4.53 32.61; 4.51 -0.03 32.51; 1.56 -0.02 32.51; 3.03 4.54 32.41; 3.03 1.31 32.42; 0.09 2.92 31.49; 1.70 -0.02 30.53; 4.37 -0.02 30.53; 3.04 1.45 30.44; 3.03 4.39 30.44; 4.37 2.92 30.35; 1.70 2.92 30.35; 0.09 -0.02 29.40; 3.03 4.25 28.46; 3.03 1.59 28.46; 1.56 2.92 28.37; 4.51 2.92 28.37; 0.09 1.59 28.27; 0.09 4.26 28.27; 3.03 -0.02 27.33; 4.64 2.92 26.39; 1.42 2.92 26.39; 0.09 4.39 26.29; 0.09 1.45 26.29; 1.42 -0.02 26.20; 4.64 -0.02 26.20; 3.03 2.92 25.26; 0.09 1.31 24.31; 0.09 4.53 24.31; 4.50 -0.02 24.22; 1.56 -0.02 24.23; 3.03 4.53 24.13; 3.03 1.31 24.13; 0.09 2.92 23.18; 1.70 -0.02 22.25; 4.36 -0.02 22.24; 3.03 1.45 22.15; 3.02 4.40 22.14; 4.36 2.92 22.05; 1.71 2.91 22.06; 0.09 -0.01 21.14; 3.02 4.26 20.15; 3.03 1.58 20.14; 1.57 2.90 20.07; 4.50 2.94 20.09; 0.09 1.60 20.01; 0.12 4.25 20.05; 3.07 -0.02 18.96; 4.66 2.96 18.09; 1.35 2.92 18.05; 5.98 4.44 18.12; 5.89 1.42 18.06; 1.41 0.01 17.79; 4.75 5.82 18.01; 3.03 2.96 16.91; 2.06 0.17 15.93; 2.63 4.34 15.67; 3.46 1.33 16.09; 0.90 4.24 6.00; 2.37 2.76 7.99; 0.91 4.23 9.99; 2.36 2.76 11.99; 0.85 4.14 13.99; 3.85 4.24 6.00; 5.31 2.76 7.99; 3.84 4.23 9.97; 5.35 2.75 11.96; 4.00 4.27 13.90; 0.90 1.30 6.00; 2.37 5.71 7.99; 0.91 1.29 9.97; 2.36 5.71 12.00; 0.79 1.25 14.11; 3.85 1.30 6.00; 5.31 5.71 7.99; 3.84 1.30 9.99; 5.33 5.71 11.94; 3.89 1.36 13.90"}, "run_times": ["structure search with the learned potential PET-MAD and D3 (97 atoms): 253 s on 16 vCPUs (Intel Xeon).", "r²SCAN+rVV10 relaxation of the stack in our DFT code (97 atoms): 632 s on 16 vCPUs (AMD EPYC).", "r²SCAN+rVV10 gating of the stack with frozen ions in our DFT code, 2 runs (97 atoms): 681 to 702 s each on 16 vCPUs (AMD EPYC).", "r²SCAN+rVV10 gating of the stack with relaxed ions in our DFT code (97 atoms): 1,402 s on 32 vCPUs (AMD EPYC).", "r²SCAN+rVV10 dielectric response of the bulk crystal in our DFT code (14 atoms): 44 s on 16 vCPUs (AMD EPYC)."]}